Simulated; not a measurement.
{"fragment": "Co(iPr-dad)2", "formula": "CoC16H32N4", "covered_by": "H*, 16 in the cell, or 10.2 a nm²", "abbreviations": {"iPr-dad": "1,4-diisopropyl-1,4-diazabutadiene, C8H16N2"}, "face": "CoSi(100)", "about": "Part of a network of reactions for the thermal atomic layer deposition of CoSi on itself. The slab was cut from the crystal at rev-vdW-DF2's lattice (a = 4.419 Å), and is 7.5 Å thick, with its lowest 50% of atoms held and Co and Si outermost. In rev-vdW-DF2 it had the lowest surface energy, by only 1 to 3%, of 29 endings of 6 low-index faces that aren't polar, each in its smallest cell, at chemical potentials midway between those of the film's equilibria with its two neighbouring solids. In rev-vdW-DF2's tests of this slab with Cl, CO and an adatom, a finer k-mesh than the energies' moved an energy of adsorption by up to 0.008 eV (0.5%), a wider cell (where the site was the same) by 0.005 eV (0.3%), and more held layers by 0.01 eV (0.7%), where the percentages are of those energies' mean size. The clean slab has no moment in rev-vdW-DF2, but r²SCAN+rVV10 has a magnetic state that is 20 meV an atom lower, which isn't used.", "method": "Plane-wave PAW DFT in our DFT code. rev-vdW-DF2 made the structures and vibrations, from starts that learned potentials proposed, and r²SCAN+rVV10, optB88-vdW and RPBE are single points on those structures. optB88-vdW is close kin to rev-vdW-DF2, so their agreement shows little. RPBE has no dispersion, so it binds large fragments too weakly, to the slab and to each other. A star marks what is adsorbed. Energies are electronic, with no zero-point energy unless they say so. PET-MAD ran with D3 dispersion. The slab is Co64Si64, with its lowest 64 atoms held, in a cell of 1.56 nm² by 30 Å, with a dipole correction. Its k-mesh is 2×2 shifted for structures and 2×2 shifted for energies, which are extrapolated from a Gaussian smearing of 0.2 eV. Each energy had a search for lower electronic states. rev-vdW-DF2's also tested for a magnet, and the other methods have spin only where it found one. In a bond or a structure the slab's atoms are marked (s) and the layer's (l), and z is from the slab's highest atom under the layer alone. Atoms count as bonded within 1.22 times the sum of their covalent radii plus 0.1 Å, and hollows of different stacking aren't told apart. Wavenumbers are with the slab held still, so by the reduced mass the stretch of a bond to one of its atoms is too low, by up to about half where that atom is much the lighter. The layer is held still too, so the stretch of a heavy atom's bond to one of its light atoms can be several times too low. The layer's copies are spectators, and whatever the equation names is added to them. Every structure has that same count, which stay whole on the slab but are arranged anew, and its energy is taken against the layer alone, as its own search arranged it, which needn't be the lowest way. What is added can squeeze the spectators into the rest of a small cell, which can cost more than on a wide face at this coverage. Only a metal atom that is added, bare or in a complex, may bond to spectators, and not if one of its ligands is their like. Any other bond to one counts as another species, and so as another step. Whether such a layer would form, or last at a process's temperature, isn't tested here.", "the_layer_alone_in_rev-vdW-DF2": {"copies_by_their_bonds": {"H to 1 Co": 8, "H to 1 Co and 1 Si": 8}}, "known_errors": ["Against 9 binding energies of H, O and small molecules on Ru, Rh and Ir, derived from measurements, the mean absolute error was 0.33 eV (29% of the mean size) in rev-vdW-DF2, 0.49 (43%) in r²SCAN+rVV10, 0.33 (29%) in optB88-vdW and 0.29 (25%) in RPBE. In rev-vdW-DF2, all of them were too strong. RPBE's error is mostly that of NH₃ and two alkanes, which it binds too weakly or not at all. In rev-vdW-DF2, 7 differences between them of over 0.2 eV (0.61 on average) were 25% off, and 100% had the right sign. So rev-vdW-DF2 missed our pass mark (0.2 eV and 25%, with differences under 50% off and 85% right in sign). Trends between faces are barely tested. No measured case had a halogen, a precursor or a large ligand, or was on Mo or a compound.", "In all 26 whole reactions that were checked against tabulated enthalpies (of metal halides, carbonyls and RuO₄), all four methods put the way from the gaseous precursor to the film too far uphill, by a mean 1.6 to 1.9 eV a molecule (47% to 57% of the mean size). Their spread doesn't show this error, and how it's shared among the steps is unknown.", "That check is of clean faces. Among spectators only two values were checked, water's binding among O on Ru and CO's barrier to burning among O on Rh (with 0.44 of a layer, against the measured 0.5), and the mean absolute error was 0.18 eV (20% of the mean size) in rev-vdW-DF2, 0.33 (37%) in r²SCAN+rVV10, 0.18 (21%) in optB88-vdW and 0.27 (30%) in RPBE. These are too few for a pass.", "A lower arrangement may exist. A fragment that is no step's reactant has seldom had such a start.", "Of 161 random states and tops on covered faces, a search twice as long from another seed found one lower by over 0.1 eV for 29 (18%), by 1.12 eV at most, and only a higher one for 25. It found one for 1 of the 2 that had none.", "In 14 random cases with no spin in the narrower cells, VASP's r²SCAN+rVV10 gave the saddles' heights over their two ends within 0.008 eV of this program's on average (1.0% of their mean size), and 0.04 eV at worst."], "search": "The learned potential PET-MAD relaxed 56 starts, and then 48 changes to the lowest. The starts brought the free molecule down onto the layer or into a hole in it, or took its poses from the clean face, so a lower form may lie behind a barrier. Some were set aside, as two spectators came within bonding distance (5 starts). Another learned potential relaxed the lowest again. DFT relaxed 4 of the proposed structures.", "reaction": "Co(iPr-dad)2(g) → Co(iPr-dad)2*", "its_energy_eV": {"covered": {"rev-vdW-DF2": -1.31, "r²SCAN+rVV10": -0.94, "optB88-vdW": -1.6, "RPBE": 0.33, "range": "1.93 eV, 185% of their mean size (0.66 eV without RPBE)", "signs": "differ, but only by RPBE's"}, "clean": {"rev-vdW-DF2": -2.17, "r²SCAN+rVV10": -2.12, "optB88-vdW": -2.29, "RPBE": 0.75}}, "rise_from_the_clean_face_eV": {"rev-vdW-DF2": 0.86, "r²SCAN+rVV10": 1.18, "optB88-vdW": 0.69, "RPBE": -0.42, "range": "1.60 eV, 203% of their mean size (0.49 eV without RPBE)", "signs": "differ, but only by RPBE's"}, "in_rev-vdW-DF2": {"bonded": "it lies clear of the slab", "bonded_on_the_clean_face": "H to 1 Co; N to 1 Si; C to 1 Co", "bonds_to_the_slab_Å": "none, and the nearest contact is 3.03 Å", "own_bonds_Å": {"C2–C6": 1.53, "C6–C8": 1.53, "Co1–N12": 1.85, "C6–N12": 1.48, "N12–C13": 1.34, "C13–C15": 1.4, "Co1–N17": 1.87, "C15–N17": 1.34, "N17–C18": 1.47, "C18–C20": 1.53, "C18–C24": 1.53, "C28–C32": 1.53, "C32–C34": 1.53, "Co1–N38": 1.85, "C32–N38": 1.48, "N38–C39": 1.33, "C39–C41": 1.41, "Co1–N43": 1.89, "C41–N43": 1.33, "N43–C44": 1.47, "C44–C46": 1.53, "C44–C50": 1.52}, "bader_charge_e": 0.38, "bader_charges_e": {"Co1": 0.98, "C2": 0.02, "C6": 0.34, "C8": 0.02, "N12": -1.03, "C13": 0.46, "C15": 0.47, "N17": -1.07, "C18": 0.35, "C20": 0.02, "C24": 0.03, "C28": 0.03, "C32": 0.34, "C34": 0.01, "N38": -1.04, "C39": 0.47, "C41": 0.51, "N43": -1.09, "C44": 0.34, "C46": 0.02, "C50": 0.01}, "work_function_eV": {"the_layer_alone": 4.95, "with_it": 3.62}, "moment_of_the_cell_μB": 0.44, "wavenumbers_cm-1": "28 38 43 46 47 54 64 66 71 72 80 88 91 94 107 127 135 158 171 195 204 211 223 227 231 236 241 246 249 253 256 262 305 306 313 341 378 394 401 411 431 440 453 481 491 511 517 535 595 617 630 683 686 741 762 821 826 834 844 853 866 901 902 903 907 922 923 923 927 936 947 1009 1023 1062 1063 1084 1101 1104 1104 1106 1114 1128 1132 1149 1154 1155 1156 1211 1222 1250 1270 1297 1301 1310 1312 1329 1335 1341 1343 1343 1345 1360 1362 1362 1365 1370 1381 1418 1423 1425 1428 1428 1431 1431 1435 1436 1438 1439 1444 1445 1449 1449 1452 1453 1457 1472 1481 2900 2933 2938 2939 2940 2940 2943 2944 2947 2960 2971 2988 3003 3004 3004 3005 3008 3008 3010 3011 3012 3013 3015 3019 3019 3019 3022 3026 3045 3069 3082 3095", "to_the_nearest_spectators_Å": ["H11–H(l) 2.28", "H42–H(l) 2.33", "H40–H(l) 2.34"], "structure_Å": "Co1 0.00 0.00 4.98; C2 -3.46 -2.29 4.64; H3 -3.92 -2.80 3.79; H4 -4.28 -1.87 5.26; H5 -2.91 -3.03 5.24; C6 -2.54 -1.19 4.12; H7 -1.80 -1.64 3.45; C8 -3.30 -0.13 3.33; H9 -4.12 0.31 3.92; H10 -3.74 -0.57 2.42; H11 -2.63 0.69 3.03; N12 -1.75 -0.54 5.19; C13 -2.41 0.09 6.18; H14 -3.49 0.03 6.30; C15 -1.57 0.87 7.00; H16 -1.92 1.37 7.91; N17 -0.31 0.93 6.57; C18 0.73 1.51 7.44; H19 1.65 1.51 6.83; C20 0.42 2.96 7.84; H21 0.21 3.58 6.96; H22 1.27 3.39 8.38; H23 -0.46 3.01 8.51; C24 0.98 0.62 8.66; H25 1.83 1.00 9.25; H26 0.09 0.59 9.31; H27 1.21 -0.41 8.34; C28 1.31 -3.45 5.64; H29 2.33 -3.56 5.25; H30 1.34 -2.78 6.51; H31 0.96 -4.44 5.98; C32 0.36 -2.91 4.57; H33 -0.64 -2.85 5.01; C34 0.30 -3.81 3.34; H35 -0.37 -3.40 2.57; H36 1.30 -3.95 2.88; H37 -0.07 -4.81 3.62; N38 0.72 -1.52 4.21; C39 1.89 -1.29 3.61; H40 2.56 -2.09 3.29; C41 2.16 0.07 3.39; H42 2.99 0.43 2.77; N43 1.27 0.91 3.90; C44 1.30 2.33 3.51; H45 1.61 2.35 2.45; C46 2.35 3.11 4.31; H47 2.42 4.13 3.91; H48 3.34 2.64 4.22; H49 2.08 3.17 5.37; C50 -0.09 2.94 3.61; H51 -0.46 2.90 4.65; H52 -0.06 3.99 3.29; H53 -0.80 2.41 2.97; H(l) -2.64 1.93 1.12; H(l) 3.65 1.94 1.12; H(l) 3.63 -2.41 1.23"}, "notes": ["Co(iPr-dad)2* is bound differently on the clean face (H to 1 Co; N to 1 Si; C to 1 Co), so the two faces' values are of unlike states."], "doubts": ["Some of these results are doubtful; see the notes after them."], "notes_on_the_results": {"doubts": ["Co(iPr-dad)2* has a moment, but r²SCAN+rVV10 would make the whole slab a magnet. So that method ran without spin, and its energy includes rev-vdW-DF2's change with spin, of -0.02 eV.", "Co(iPr-dad)2* on the clean face has a moment, but r²SCAN+rVV10 would make the whole slab a magnet. So that method ran without spin, and its energy includes rev-vdW-DF2's change with spin, of -0.00 eV."]}, "run_times": ["a search for a fragment's layers with the learned potential PET-MAD (165 atoms): 6,448 s on 16 vCPUs (Intel Xeon).", "anneals by molecular dynamics, and relaxations with a learned potential, and not DFT (144 atoms): 47 s on one shared H100.", "relaxations with a learned potential, and not DFT, 2 runs (144 to 197 atoms): 1 to 3 s each on one shared H100.", "rev-vdW-DF2 relaxation of a slab in our DFT code, 8 runs (144 to 197 atoms): 123 to 2,343 s each on 16 vCPUs (AMD EPYC, Intel Xeon).", "rev-vdW-DF2 single point on a slab in our DFT code, with a search for lower electronic states, 5 runs (144 to 197 atoms): 63 to 747 s each on 16 vCPUs (AMD EPYC, Intel Xeon).", "a search for a fragment's poses with the learned potential PET-MAD (181 atoms): 3,180 s on 16 vCPUs (Intel Xeon).", "a search for a fragment's poses among spectators with the learned potential PET-MAD (197 atoms): 1,400 s on 16 vCPUs (Intel Xeon).", "r²SCAN+rVV10 single point on a slab in our DFT code, with a search for lower electronic states, 2 runs (144 to 197 atoms): 244 to 477 s each on 16 vCPUs (AMD EPYC, Intel Xeon).", "optB88-vdW single point on a slab in our DFT code, with a search for lower electronic states, 2 runs (144 to 197 atoms): 57 to 5,983 s each on 16 vCPUs (AMD EPYC, Intel Xeon).", "RPBE single point on a slab in our DFT code, with a search for lower electronic states, 2 runs (144 to 197 atoms): 112 to 868 s each on 16 vCPUs (AMD EPYC, Intel Xeon).", "rev-vdW-DF2 force constants of an adsorbate by finite differences in our DFT code, 9 runs (197 atoms): 1,937 to 8,207 s each on 16 vCPUs (AMD EPYC, Intel Xeon)."]}